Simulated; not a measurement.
{"material": "amorphous SiO₂/largely crystalline HfO₂ with an oxide layer of 75% Ge and 25% Gd", "family": "dipole layers between amorphous silica and largely crystalline hafnia", "design": {"dopant": "Gd", "codopant": "Ge", "share": 75}, "added_cations_1e14_per_cm2": {"Gd": 1.81, "Ge": 5.44}, "method": "Learned potentials made this structure. NEP89 quenched the two films, and PET-MAD relaxed them, and then, with every mass set to 25 u, melted the middle of the stack at 5000 K, held it at 3200 K for 4.5 ps, cooled it to 1400 K in 9 ps and then to 100 K, and relaxed it. r²SCAN in VASP at 420 eV (PAW, Γ point, dipole correction) then relaxed it for up to 12 steps, towards 0.12 eV/Å. Atoms tagged 0 stayed where the potentials put them, and those tagged 2 moved as one body. A threshold shift is the vacuum step of a blank, which is the same stack with a layer of HfO₂, less this stack's. The learned potential is poor for open 4f shells, so it melted Y in place of Gd, and only the DFT relaxation tells the two apart. There Gd is trivalent, with its 4f electrons held in the core, so their levels are left out of the gap. Our DFT code has no PAW file of Eu, Gd or Yb with 4f in the core, so VASP calculated these cells. The undoped ones are our DFT code's.", "check_against_measurements": "This method missed its check: for six elements, differences between mean shifts were 0.32 V off, where 0.25 was allowed and predicting no change gives 0.44. That supports a large change's direction, and not its size. The other quantities are unchecked. Measured with Gd alone, in other stacks: about −0.35 V from a cap of unknown dose, though +0.11 V without the gate's silicon overlayer (Caraveo-Frescas et al., Applied Physics Letters, 2012). No measured shift was compared for Ge.", "limits": "There is no silicon channel, gate metal or fixed charge, and the layer was put at the interface by hand. The potentials have no explicit long-range electrostatics. PET-MAD's energies favour large dipoles more than r²SCAN's do, so it probably exaggerates differences between layers. The slab's free faces can set its gap. The melt's height is fixed by an assumed volume for each oxide, which the added thickness mostly repeats.", "note": "This is one small glass. Its step scatters from glass to glass by 0.6 to 1.2 V, depending on the layer, so only the mean of many is a prediction. A state's shares are of its weight inside VASP's PAW spheres, and another division would give other shares.", "zero_of_the_shifts": "The blank only adds HfO₂ to HfO₂, which should shift nothing, yet its vacuum step lies 0.26 ± 0.05 V from that of the stack with no layer, for an unknown cause. So the zero of these shifts is unsure by about that much, and those from the blank were mostly more negative than the measured ones. This layer's mean shift is negative from the blank and positive from the stack with no layer, so the calculation doesn't show which way it moves a threshold.", "threshold_shift_of_all_cells_V": {"mean": -0.176, "standard_error": 0.08, "cells": 125, "mean_from_the_stack_with_no_layer": 0.092}, "r2SCAN": {"vacuum_step_hafnia_less_silica_eV": -0.409, "slab_gap_eV": 4.123, "highest_filled_state_shares": {"O": 0.89, "Si": 0.0, "Hf": 0.1, "Ge": 0.0, "Gd": 0.01}, "lowest_empty_state_shares": {"O": 0.43, "Si": 0.03, "Hf": 0.28, "Ge": 0.2, "Gd": 0.05}, "threshold_shift_V": -0.681, "largest_force_left_eV_per_angstrom": 0.096, "dopants": {"Gd": {"effective_coordination_number": 4.77, "oxygen_bond_angstrom": 2.246, "share_of_its_oxygens_on_Si": 0.1, "share_of_its_oxygens_on_Hf": 0.8}, "Ge": {"effective_coordination_number": 3.95, "oxygen_bond_angstrom": 1.76, "share_of_its_oxygens_on_Si": 0.15, "share_of_its_oxygens_on_Hf": 0.7}}, "Si_O_Si_bridges": 45, "oxygens_on_one_Si": 6, "O_O_bonds": 0}, "structure_from_the_learned_potentials": {"cell_angstrom": [10.5, 10.5, 29.0], "elements": "O O O Si O O Si Si O O O O O O Si O O Si Si O O O Si O O Si Si Si Si O O O Si Si O O O O O O O O O Si O Si O O O O O O Si Si Si O Si O Si O Si O O Si O Si Si O O O O O O O Hf Hf O O O Hf O O O Hf O Hf Hf O O O O Hf O Hf O O Hf O Hf O Hf O O Hf O Hf O O O O O O Hf O O O O Hf Hf Hf O O O O O Hf O Hf O O O Hf Hf Hf O O Hf O Hf O O O O O O O Ge Ge O O Ge O O O O O Gd O O Ge O Ge Gd O O Ge O", "tags": "01010100010011000111100111110000001010000111001100110011100000001111001121211112211112222111111121111222212212222111221122211112121121122122112111111111111111111111111", "positions_angstrom": [[1.491, 1.993, 8.654], [2.236, 3.96, 10.336], [9.067, 2.102, 5.149], [4.898, 9.131, 11.487], [9.126, 8.83, 7.306], [3.698, 5.956, 14.658], [10.117, 4.784, 8.03], [3.852, 3.66, 6.318], [1.049, 8.034, 7.373], [4.537, 0.126, 11.154], [8.272, 7.332, 5.306], [5.706, 0.946, 7.876], [7.522, 2.134, 9.579], [0.282, 10.155, 8.754], [5.2, 6.271, 6.932], [8.322, 10.027, 5.111], [3.523, 3.583, 7.878], [0.758, 0.903, 9.614], [2.376, 5.762, 13.806], [5.441, 3.622, 16.091], [8.882, 8.902, 11.548], [2.605, 4.09, 5.405], [10.39, 8.672, 8.309], [1.895, 0.331, 10.646], [7.537, 5.409, 10.055], [8.564, 2.094, 10.848], [7.664, 9.915, 11.262], [8.916, 4.997, 10.723], [1.323, 4.971, 5.78], [8.034, 4.657, 5.502], [4.728, 7.453, 5.926], [4.507, 6.543, 8.38], [7.152, 0.854, 8.627], [3.943, 8.838, 6.222], [2.562, 7.612, 9.962], [4.949, 4.838, 6.228], [10.08, 4.708, 9.61], [9.481, 3.463, 7.326], [6.614, 1.457, 5.43], [8.233, 0.871, 7.408], [0.058, 4.29, 5.04], [7.323, 10.073, 9.647], [0.555, 1.371, 14.136], [3.837, 7.876, 9.017], [1.112, 4.947, 7.408], [1.286, 8.006, 5.76], [10.03, 1.59, 10.37], [3.795, 2.01, 9.817], [4.82, 10.1, 5.795], [6.773, 6.34, 7.193], [8.718, 3.564, 11.516], [10.102, 7.733, 9.573], [9.26, 3.594, 5.709], [5.319, 1.043, 6.285], [2.712, 2.975, 9.11], [7.118, 8.781, 14.579], [3.28, 1.081, 11.029], [9.29, 6.03, 7.391], [9.034, 8.709, 5.682], [0.013, 8.662, 5.032], [8.076, 6.075, 6.309], [2.578, 8.879, 5.372], [1.52, 6.485, 5.283], [8.101, 0.973, 5.785], [6.4, 9.212, 12.012], [2.357, 7.673, 11.59], [9.935, 7.739, 11.189], [2.57, 6.202, 12.221], [3.565, 8.89, 7.801], [4.25, 2.17, 5.889], [3.032, 2.001, 12.328], [7.995, 0.906, 11.826], [6.808, 5.37, 23.261], [8.131, 7.654, 18.99], [4.096, 5.607, 23.361], [4.008, 0.41, 19.295], [0.864, 10.097, 19.855], [9.1, 6.762, 14.87], [6.745, 9.336, 17.209], [4.213, 1.704, 23.401], [8.12, 0.255, 23.403], [0.252, 3.376, 18.812], [6.951, 3.534, 20.026], [1.867, 8.06, 18.726], [4.672, 4.274, 11.716], [6.878, 7.297, 22.575], [1.314, 3.563, 21.792], [5.175, 7.32, 23.794], [10.394, 3.487, 23.38], [8.992, 0.451, 18.808], [5.72, 6.691, 16.127], [2.198, 3.783, 18.348], [4.657, 7.14, 18.544], [1.598, 2.778, 15.054], [8.151, 1.375, 21.062], [1.095, 6.416, 14.459], [9.471, 9.078, 23.196], [2.574, 4.208, 20.326], [3.794, 5.814, 19.82], [3.607, 8.512, 12.256], [0.334, 1.35, 18.776], [7.937, 8.055, 23.968], [8.223, 6.18, 21.43], [9.086, 5.107, 22.955], [5.604, 1.954, 21.968], [3.626, 5.975, 16.667], [2.627, 2.114, 22.319], [4.807, 5.394, 21.546], [7.785, 2.775, 17.515], [2.242, 5.02, 22.798], [2.891, 10.496, 23.56], [8.396, 9.011, 21.486], [6.298, 3.876, 21.813], [5.024, 8.187, 10.125], [3.457, 10.179, 21.133], [2.461, 1.78, 18.91], [10.17, 6.767, 23.441], [4.086, 8.934, 23.03], [7.039, 6.829, 14.545], [7.277, 1.706, 19.155], [4.544, 3.654, 23.875], [5.404, 0.015, 23.521], [7.931, 3.294, 22.859], [7.713, 4.786, 15.44], [0.103, 9.314, 15.076], [9.467, 8.994, 19.584], [7.2, 5.478, 18.028], [9.298, 1.799, 22.738], [0.859, 8.168, 11.859], [0.119, 0.349, 23.348], [3.238, 9.47, 18.358], [6.459, 7.469, 17.855], [6.74, 0.114, 21.895], [0.361, 7.619, 15.948], [2.281, 4.328, 16.39], [2.79, 7.347, 23.256], [1.6, 0.218, 21.827], [0.106, 8.594, 17.802], [1.206, 6.825, 22.049], [5.711, 8.768, 21.628], [0.302, 1.817, 21.161], [10.453, 5.06, 21.33], [0.748, 8.794, 22.164], [6.027, 0.287, 19.91], [3.276, 1.89, 15.727], [8.5, 0.624, 15.584], [10.221, 0.467, 15.364], [9.464, 5.145, 15.612], [9.504, 6.236, 11.638], [2.698, 7.326, 20.583], [6.913, 4.137, 16.907], [0.542, 1.319, 16.751], [2.202, 4.118, 13.448], [10.353, 3.8, 15.107], [5.244, 1.553, 17.972], [4.178, 4.571, 18.235], [9.238, 5.669, 19.364], [6.435, 6.445, 12.794], [10.015, 5.907, 17.114], [7.06, 10.125, 15.671], [2.156, 5.974, 18.478], [4.913, 1.928, 16.27], [5.73, 5.894, 10.936], [0.141, 7.359, 20.05], [2.293, 7.554, 16.652], [3.089, 3.716, 11.894], [5.789, 0.771, 15.284]]}, "structure_after_r2SCAN": {"cell_angstrom": [10.5, 10.5, 29.0], "elements": "O O O Si O O Si Si O O O O O O Si O O Si Si O O O Si O O Si Si Si Si O O O Si Si O O O O O O O O O Si O Si O O O O O O Si Si Si O Si O Si O Si O O Si O Si Si O O O O O O O Hf Hf O O O Hf O O O Hf O Hf Hf O O O O Hf O Hf O O Hf O Hf O Hf O O Hf O Hf O O O O O O Hf O O O O Hf Hf Hf O O O O O Hf O Hf O O O Hf Hf Hf O O Hf O Hf O O O O O O O Ge Ge O O Ge O O O O O Gd O O Ge O Ge Gd O O Ge O", "tags": "01010100010011000111100111110000001010000111001100110011100000001111001121211112211112222111111121111222212212222111221122211112121121122122112111111111111111111111111", "positions_angstrom": [[1.491, 1.993, 8.654], [2.239, 3.997, 10.325], [9.067, 2.102, 5.149], [4.893, 9.185, 11.498], [9.126, 8.83, 7.306], [3.67, 5.976, 14.746], [10.117, 4.784, 8.03], [3.852, 3.66, 6.318], [1.049, 8.034, 7.373], [4.544, 0.212, 11.338], [8.272, 7.332, 5.306], [5.706, 0.946, 7.876], [7.547, 2.127, 9.579], [0.288, 10.151, 8.756], [5.2, 6.271, 6.932], [8.322, 10.027, 5.111], [3.523, 3.583, 7.878], [0.777, 0.893, 9.621], [2.349, 5.801, 13.889], [5.433, 3.645, 16.14], [8.888, 8.886, 11.526], [2.605, 4.09, 5.405], [10.39, 8.672, 8.309], [1.933, 0.312, 10.628], [7.513, 5.396, 10.108], [8.582, 2.078, 10.86], [7.671, 9.899, 11.259], [8.91, 4.984, 10.743], [1.323, 4.971, 5.78], [8.034, 4.657, 5.502], [4.728, 7.453, 5.926], [4.507, 6.543, 8.38], [7.152, 0.854, 8.627], [3.943, 8.838, 6.222], [2.587, 7.544, 9.976], [4.949, 4.838, 6.228], [10.056, 4.702, 9.607], [9.481, 3.463, 7.326], [6.614, 1.457, 5.43], [8.233, 0.871, 7.408], [0.058, 4.29, 5.04], [7.321, 10.071, 9.642], [0.523, 1.416, 14.217], [3.835, 7.876, 9.017], [1.112, 4.947, 7.408], [1.286, 8.006, 5.76], [10.05, 1.568, 10.392], [3.792, 2.012, 9.839], [4.82, 10.1, 5.795], [6.773, 6.34, 7.193], [8.741, 3.546, 11.528], [10.105, 7.723, 9.565], [9.26, 3.594, 5.709], [5.319, 1.043, 6.285], [2.714, 2.982, 9.12], [7.053, 8.81, 14.6], [3.27, 1.121, 11.081], [9.29, 6.03, 7.391], [9.034, 8.709, 5.682], [0.013, 8.662, 5.032], [8.076, 6.075, 6.309], [2.578, 8.879, 5.372], [1.52, 6.485, 5.283], [8.101, 0.973, 5.785], [6.408, 9.178, 11.988], [2.364, 7.656, 11.6], [9.944, 7.726, 11.183], [2.564, 6.21, 12.284], [3.565, 8.89, 7.801], [4.25, 2.17, 5.889], [2.916, 2.063, 12.333], [7.997, 0.888, 11.824], [6.802, 5.4, 23.327], [8.123, 7.702, 19.047], [4.09, 5.637, 23.427], [3.999, 0.446, 19.359], [0.855, 10.124, 19.93], [9.074, 6.846, 14.968], [6.723, 9.321, 17.251], [4.207, 1.734, 23.466], [8.114, 0.285, 23.469], [0.246, 3.402, 18.922], [6.933, 3.539, 20.101], [1.867, 8.08, 18.81], [4.629, 4.289, 11.778], [6.872, 7.327, 22.64], [1.308, 3.593, 21.858], [5.169, 7.35, 23.86], [10.388, 3.517, 23.446], [8.993, 0.472, 18.898], [5.708, 6.721, 16.203], [2.178, 3.806, 18.426], [4.641, 7.131, 18.614], [1.567, 2.826, 15.114], [8.148, 1.406, 21.13], [1.074, 6.487, 14.513], [9.465, 9.107, 23.262], [2.575, 4.212, 20.392], [3.776, 5.819, 19.895], [3.618, 8.5, 12.235], [0.329, 1.375, 18.878], [7.931, 8.085, 24.033], [8.218, 6.21, 21.496], [9.081, 5.137, 23.02], [5.598, 1.984, 22.033], [3.613, 5.988, 16.756], [2.621, 2.144, 22.384], [4.801, 5.424, 21.612], [7.779, 2.802, 17.605], [2.236, 5.05, 22.864], [2.885, 10.526, 23.626], [8.39, 9.041, 21.551], [6.292, 3.906, 21.878], [4.998, 8.313, 10.086], [3.45, 10.234, 21.195], [2.442, 1.794, 18.961], [10.164, 6.797, 23.506], [4.08, 8.964, 23.096], [7.031, 6.864, 14.644], [7.282, 1.717, 19.233], [4.538, 3.684, 23.941], [5.398, 0.045, 23.586], [7.926, 3.324, 22.925], [7.7, 4.838, 15.521], [0.142, 9.362, 15.183], [9.459, 9.011, 19.663], [7.179, 5.511, 18.091], [9.292, 1.829, 22.803], [0.868, 8.164, 11.842], [0.113, 0.379, 23.414], [3.239, 9.488, 18.456], [6.437, 7.477, 17.94], [6.734, 0.144, 21.96], [0.369, 7.662, 16.046], [2.244, 4.344, 16.467], [2.784, 7.377, 23.322], [1.594, 0.248, 21.893], [0.106, 8.606, 17.885], [1.2, 6.854, 22.115], [5.705, 8.798, 21.693], [0.3, 1.845, 21.228], [10.461, 5.097, 21.412], [0.742, 8.823, 22.229], [6.013, 0.336, 19.983], [3.252, 1.935, 15.727], [8.483, 0.614, 15.669], [10.212, 0.508, 15.463], [9.451, 5.207, 15.673], [9.52, 6.225, 11.638], [2.69, 7.331, 20.652], [6.896, 4.154, 16.983], [0.511, 1.382, 16.844], [2.16, 4.164, 13.508], [10.338, 3.874, 15.119], [5.211, 1.563, 18.013], [4.143, 4.583, 18.293], [9.242, 5.672, 19.437], [6.495, 6.42, 12.887], [10.031, 5.94, 17.172], [7.025, 10.137, 15.725], [2.152, 5.988, 18.56], [4.88, 1.951, 16.312], [5.714, 5.94, 11.041], [0.14, 7.397, 20.129], [2.285, 7.564, 16.746], [3.022, 3.784, 11.936], [5.762, 0.791, 15.327]]}, "run_times": ["melt and quench of 2 cells with the learned potential PET-MAD, 64 runs (167 atoms): 2,115 to 6,260 s each on 4 vCPUs (AMD EPYC, Intel Xeon).", "r²SCAN relaxation in VASP, 127 runs (167 atoms): 898 to 16,058 s each on 16 vCPUs (AMD EPYC, Intel Xeon).", "HSE06 single point in VASP, 4 runs (167 atoms): 1,691 to 2,529 s each on 16 vCPUs (AMD EPYC).", "r²SCAN relaxation in VASP, with no result as it passed its time limit: 24,004 s on 16 vCPUs (AMD EPYC)."]}